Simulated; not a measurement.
{"formula": "Dy3Ni19B10", "space_group": "C2/m", "property": "Bader charges", "method": {"name": "r²SCAN, with Bader's analysis of the density", "program": "our DFT code", "known_error": "In our tests on ten compounds of lanthanides with 4f in the core, our DFT code's charge on the lanthanide was 0.03 to 0.08 e higher than VASP's, and no other element's differed by more."}, "notes": ["Sites are numbered by element in the order of the structure's list, and are given only where an element's atoms differ by 0.05 e or more.", "A Bader charge is not an oxidation state: in a salt it's usually smaller, and in an alloy it also counts how the atoms share the space.", "Our own script averages the atoms' charges, and gives any maximum of the density on a bond between two like atoms of a non-metal or metalloid to those atoms.", "Electrons between the atoms, as in an electride, count as an atom's unless the density has a maximum there.", "The remaining notes are on the crystal's structure and ground state.", "Dy is calculated as trivalent, with its 4f electrons held in the core, so their moment and levels are left out. Its PAW file is pslibrary's, regenerated with an added f projector that was set by agreement with VASP."], "structure": {"cell": {"a": 13.05, "b": 8.656, "c": 5.723, "beta": 91.45}, "sites": [["Dy", "2a", 0, 0, 0], ["Dy", "4i", 0.3741, 0, 0.6122], ["Ni", "2c", 0, 0, 0.5], ["Ni", "4i", 0.1624, 0, 0.7023], ["Ni", "4i", 0.1834, 0, 0.2702], ["Ni", "4i", 0.3781, 0, 0.1252], ["Ni", "8j", 0.0298, 0.2584, 0.6988], ["Ni", "8j", 0.1278, 0.2498, 0.074], ["Ni", "8j", 0.2184, 0.2636, 0.6984], ["B", "4g", 0, 0.3826, 0], ["B", "8j", 0.118, 0.182, 0.4302], ["B", "8j", 0.2457, 0.104, 0.9742]], "relaxed_in": "r²SCAN", "starting_structure": "a calculated one from the Materials Project"}, "values": {"mean_charges_e": {"Dy": 1.64, "Ni": -0.09, "B": -0.32}, "charges_of_unlike_sites_e": {"Dy1": 1.56, "Dy2": 1.68, "Ni1": -0.03, "Ni2": -0.02, "Ni3": -0.1, "Ni4": -0.11, "Ni5": -0.17, "Ni6": -0.11, "Ni7": -0.02, "B1": -0.32, "B2": -0.38, "B3": -0.27}, "mean_basin_volumes_Å3": {"Dy": 14.1, "Ni": 10.7, "B": 7.8}}, "ground_state": {"method": "r²SCAN", "program": "our DFT code", "energy_above_hull_meV_per_atom": 7, "magnetic_order_without_4f_moments": "none"}, "run_times": {"this_property": ["Our DFT code, r²SCAN single point with Bader charges (32 atoms, 288 k-points): 73 s on 16 vCPUs (AMD EPYC)."]}}